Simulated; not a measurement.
{"formula": "RaTcF6", "space_group": "R-3m", "property": "relaxed structure and formation energy", "method": {"name": "r²SCAN", "program": "dft", "known_error": "On oxides and halides in our tests, it missed measured formation enthalpies by 0.07 eV per atom and volumes by 1% on average."}, "notes": ["A learned potential took the relaxation's first steps, and DFT finished it. No distortion of lower symmetry was looked for, except any that an order of spins or orbitals brings, so the crystal may be unstable against one.", "The values with spin–orbit coupling rest on a further run, with no atom moved and the spins started along c. All the others leave it out.", "The hull is built from a list of measured and predicted phases of these elements, in the same method. Most of those were relaxed by a learned potential and then loosely by DFT, which in a few left the potential's cell as it was.", "In our tests the cohesive energies of 22 transition metals missed by 0.4 eV per atom on average, and a compound carries its elements' errors in proportion.", "The density takes Tc's mass number as 98.", "The formation energy is relative to bcc Ra, hcp Tc and F₂ molecules.", "Our list of phases has no other structure of this formula, so none was compared.", "Nearly all the compounds of Ra from which the hull is built are copies of like elements' compounds, so a missing competing phase is likelier than usual.", "Its gap is called direct or indirect in the zone of the magnetic cell, which is twice as large as the crystal's primitive cell and folds its bands.", "r²SCAN can choose the wrong magnetic order, or give one to a crystal that really has none."], "caution": "Some of these results are doubtful; see the notes after them.", "values": {"formation_energy_eV_per_atom": -3.122, "energy_above_hull_meV_per_atom": 0, "cohesive_energy_eV_per_atom": 4.75, "band_gap_eV": 2.68, "gap_is_direct": false, "least_direct_gap_eV": 2.71, "density_g_per_cm3": 5.68, "volume_Å3_per_atom": 15.99, "magnetic_order": "antiferromagnetic", "kind_of_order_is_decided_in_this_method": true, "net_moment_μB_per_formula_unit": 0.0, "formation_energy_with_spin_orbit_eV_per_atom": -3.118, "band_gap_with_spin_orbit_eV": 2.64, "dimensions_of_bonding": 3, "is_polar": false, "nearest_neighbours_Å": {"Tc–F": 1.93, "Ra–F": 3.02}, "neighbours": {"Ra": "12 F at 3.02 Å", "Tc": "6 F at 1.93 Å [TcF₆ octahedron]", "F": "1 Tc at 1.93 Å and 2 Ra at 3.02 Å"}, "lowest_mixture_of_other_formulas": [{"formula": "Ra2TcF8", "space_group": "C2/m", "share_of_atoms": 0.688, "formation_energy_eV_per_atom": -3.383, "structure_is_by_analogy": true}, {"formula": "TcF4", "space_group": "Fdd2", "share_of_atoms": 0.312, "formation_energy_eV_per_atom": -2.376, "structure_is_from": "our own calculations"}], "energy_above_that_mixture_meV_per_atom": -53}, "structure": {"cell": {"a": 5.373, "c": 15.354}, "sites": [["Ra", "3a", 0, 0, 0], ["Tc", "3b", 0, 0, 0.5], ["F", "18h", 0.1681, 0.8319, 0.2431]], "relaxed_in": "r²SCAN", "before_relaxation": {"source": "a guess, made by putting other elements into another crystal's structure, with its cell estimated from like compounds, by learned potentials and a fit to DFT's volumes", "space_group": "R-3m", "cell": {"a": 5.299, "c": 14.964}, "sites": [["Ra", "3a", 0, 0, 0], ["Tc", "3b", 0, 0, 0.5], ["F", "18h", 0.165, 0.835, 0.2458]]}}, "notes_on_the_results": {"notes": ["Through its 12 F, Ra shares edges with 6 Ra and 6 Tc. Through its 6 F, Tc shares edges with 6 Ra.", "The relaxed crystal is itself among the listed phases, one built by analogy with a form of BaTcF₆.", "Technetium and radium have no stable isotopes, so this crystal is radioactive.", "Without a U, the gap in r²SCAN of a compound with moments on an open d shell can be several times too narrow."]}, "run_times": {"relaxation_and_ground_state": ["The learned potential PET-MAD, first guess at the structure, which DFT may not use (8 atoms): 15 s on 4 vCPUs (AMD EPYC).", "r²SCAN single point, 8 runs: from 7 s (8 atoms, 108 k-points, spin-polarised) to 45 s (8 atoms, 400 k-points, spin-polarised) on 4 vCPUs, summing to 3.2 min.", "r²SCAN single point (16 atoms, 200 k-points, spin-polarised): 41 s on 16 vCPUs (Intel Xeon).", "r²SCAN relaxation (8 atoms, 108 k-points, spin-polarised, 8 steps): 1.8 min on 4 vCPUs (Intel Xeon).", "r²SCAN single point with band energies, 2 runs (16 atoms, 200 k-points, spin-polarised): 40 s (bands at 86 k-points) and 49 s (bands at 63 k-points) on 16 vCPUs (Intel Xeon).", "r²SCAN single point with band energies (16 atoms, 30 k-points, bands at 12 k-points, spin-polarised): 72 s on 4 vCPUs (Intel Xeon).", "r²SCAN+SOC single point with band energies (16 atoms, 30 k-points, bands at 12 k-points): 61 s on 16 vCPUs (Intel Xeon).", "Together these used 76 vCPU-minutes."]}}